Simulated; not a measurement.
{"formula": "CuCl", "space_group": "F-43m", "property": "the optical frequencies, with the atoms that move in each", "method": {"name": "lattice dynamics at Γ, starting from the crystal as relaxed in vdW-DF3-opt2", "program": "VASP 6.6.1", "run_in": "vdW-DF3-opt2", "as_run": ["VASP calculated the vibrations at Γ from displacements in vdW-DF3-opt2, for the relaxed crystal."], "in_general": "The harmonic frequencies at the zone centre of the primitive cell are calculated in the ground state's own method and magnetic order, for a metal or an insulator. They leave out the longitudinal shift, anharmonicity and the rest of the zone, so they can't show that a crystal is stable. Against 15 or more crystals' measurements, r²SCAN's and HSE06's highest frequency was typically 2 or 3% off, more if soft. Our DFT code gives the force constants, or VASP the forces on displaced atoms, from which our own scripts take them. The scripts impose the crystal's symmetry and the acoustic sum rule, and find the modes."}, "notes": ["VASP calculated the vibrations at Γ from displacements in vdW-DF3-opt2, for the relaxed crystal."], "values": {"lowest_optical_vibration_at_Γ_in_cm⁻¹": 152, "highest_vibration_at_Γ_without_the_longitudinal_shift_in_cm⁻¹": 152}, "structure": {"cell": {"a": 5.365}, "sites": [["Cu", "4a", 0, 0, 0], ["Cl", "4c", 0.25, 0.25, 0.25]], "relaxed_in": "vdW-DF3-opt2", "starting_structure": "a measured one from the Crystallography Open Database"}, "notes_on_the_results": {"notes": ["Optical vibrations at Γ in cm⁻¹: 152 (×3). Its kinetic energy is 64% Cl and 36% Cu. In a polar crystal these are the transverse frequencies.", "Each element's frequency in cm⁻¹, if one of its atoms moved in every primitive cell, all in step, with the other atoms held, as a root mean square over sites and directions: Cu 91 and Cl 122. That leaves out the forces between an atom and its own copies, the nearest 3.8 Å away, so an atom that moved alone could be far faster. The root mean square of all the frequencies at Γ, with the three acoustic ones as zero, is 107 cm⁻¹."]}, "run_times": {"this_calculation": ["VASP, vdW-DF3-opt2 forces in one displaced cell for Γ phonons, 2 runs (2 atoms, 1,024 k-points): 34 to 38 s each on 16 vCPUs."]}}